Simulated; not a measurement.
{"title": "Infrared bands before and after a step. Next cycle's ligand exchange, on α-cristobalite SiO₂(101) with 4.9 single silanols per nm²: first HfCl₄ binds at O–H and loses Cl as HCl; then H₂O replaces the grafted group's Cl with OH, releasing HCl (three times); and in this step TiCl₄ binds at the grafted group's O–H and loses Cl as HCl", "sort": "next cycle's ligand exchange", "process": "Steps of this sort occur in a precursor's half-cycle of atomic layer deposition. These molecules and this surface are one of many combinations that were calculated for comparison, and need not be a working process.", "equation": "Hf–O–H* + TiCl₄ → Hf–O–TiCl₃* + HCl", "notation": "A star marks what is bound to the surface. The atoms before a grafted atom count the surface's hydrogens that its ligands have taken, and it may be bonded to more.", "surface": "α-cristobalite SiO₂(101) with 4.9 single silanols per nm², carrying the product of O–H* + HfCl₄ → O–HfCl₃* + HCl, and then of O–HfCl₃* + H₂O → O–HfCl₂(OH)* + HCl, and then of O–HfCl₂(OH)* + H₂O → O–HfCl(OH)₂* + HCl, and then of O–HfCl(OH)₂* + H₂O → O–Hf(OH)₃* + HCl. Its Hf atom is bonded to one O and one OH of the face's own", "molecules": ["HfCl₄, hafnium tetrachloride", "H₂O, water", "TiCl₄, titanium tetrachloride", "HCl, hydrogen chloride"], "series": [{"series": "on α-cristobalite SiO₂(101) with 4.9 single silanols per nm²: first HfCl₄ binds at O–H and loses Cl as HCl; then H₂O replaces the grafted group's Cl with OH, releasing HCl (three times); and in this step MCl₄ binds at the grafted group's O–H and loses Cl as HCl", "what_changes": "the central atom M", "here": "Ti"}, {"series": "on α-cristobalite SiO₂(101) with 4.9 single silanols per nm²: first HfCl₄ binds at O–H and loses Cl as HCl; then H₂O replaces the grafted group's Cl with OH, releasing HCl (three times); and in this step TiL₄ binds at the grafted group's O–H and loses L as HL", "what_changes": "the ligand L", "here": "Cl"}, {"series": "on α-cristobalite SiO₂(101) with 4.9 single silanols per nm², at a grafted M–OH: TiCl₄ binds at O–H and loses Cl as HCl", "what_changes": "the hydroxide or amide that is grafted beneath", "here": "Hf(OH)₃"}], "method": {"structures": "The slab was cut from the bulk crystal, with two sheets of tetrahedra. Its lowest layers are held at the bulk's places, and their cut bonds are capped with H. Its top was annealed with the learned potential PET-MAD-S 1.6, and r²SCAN+rVV10 then chose among several forms. The cell has r²SCAN+rVV10's own lattice constants. A learned potential (or in a few steps a rule) proposed the step's product, and r²SCAN+rVV10 in our DFT code relaxed it and the surface before the step. Lower forms may exist. The periodic cell is 12.86 by 12.86 Å at 99°, with about 10 Å of vacuum along z. For this record each method relaxed all but the 40 held atoms again, in that same cell, by our quasi-Newton optimiser on VASP's forces, to 0.015 eV/Å unless a doubt says otherwise.", "dft": "Plane-wave PAW DFT in VASP 6.6.1, with a cutoff of 520 eV, the Γ point alone, Gaussian smearing of 0.01 eV, a dipole correction, and no spin unless a note says so. A value is r²SCAN+rVV10's unless it names another method.", "vibrations": "Each method's force constants are from central differences of its forces, at ±0.03 Å, or ±0.015 Å for an H on C, N, O, F or another H. Only the atoms whose positions are listed move: the added and the reacting groups, some other groups whose bond to H the step stretches, shortens or turns, and some of the atoms that hold them. The others are held in place, and atoms that a translation of the slab relates share their constants.", "bands": "A band gathers nearby modes with one assignment, and gives their summed intensity and their mean wavenumber, weighted by the intensities of r²SCAN+rVV10's modes. Another method's modes, and those with every moving H replaced by D, are matched by overlap, and left out where that is poor. Modes under 300 cm⁻¹ aren't given, nor the slab's own, nor most that are dark because like groups move out of phase. A band's coupling is the kinetic energy that the held neighbours would have as free masses, as a share of its own. It's stated from 4%, where the band is less sure, and the band is left out from 8%, or from 30% for a ligand's own motion. Some that are given still lie among the slab's own phonons, and would mix with them.", "assignments": "Our code makes the assignments, by each bond's share of the potential energy and the bends' kinetic energies. Shares are rough for bends, and for bonds in a ring or a bridge, so a name with a share under half is unsure too. “On” lists a group's bonded neighbours, and a dash says nothing of a bond's order. Symmetric and antisymmetric compare a bridge's bonds to like atoms, and otherwise the like bonds of the atom that is named first. A skeletal bend changes the directions of the named atom's bonds to heavy atoms. Its share is scaled down above 1100 cm⁻¹, where such motion is mostly recoil. A group is called hydrogen-bonded if its H points towards a C, N, O or F within 2.2 Å, and weakly so within 2.6 Å. Those limits are 2.3 and 2.9 Å for a heavier chalcogen or halogen, and 1.8 and 2.05 Å for a hydride. A force constant is the Cartesian one between the bond's two atoms, along the bond, and not a valence one.", "intensities": "An intensity is the usual double-harmonic one, per mole of cells, for only the named directions of the field. The normal one is from the slope of the whole cell's dipole, so it includes the slab's screening, and is that for a field in the vacuum. That slope is found from the forces in fields of ±0.1 V/Å in PBEsol, and otherwise from the displacements. The in-plane one sums both directions, from PBEsol's Born charges by perturbation theory, with no dipole correction. These are rough on so few k-points, and what their sum misses zero by is taken off the slab's own heavy atoms. ", "anharmonicity": "“With anharmonicity” is an estimate for stretches of H, which takes each bond as a Morse oscillator whose exponent is from DFT's forces at ±0.06 Å, with one exponent for all of a carbon's H. It's rough for hydrogen-bonded groups."}, "known_errors": ["Against 27 measured bands of groups on oxides and nitrides, mostly as powders or films, r²SCAN+rVV10's wavenumbers (with anharmonicity for stretches of H, and otherwise harmonic) are a median 1.5% off, or 27 cm⁻¹, with 11 too high. 25 are within 6%, and the worst is 9% off. Of 24 differences of 20 cm⁻¹ or more between like bands, 19 have the right sign, and their median error is 60%. 2 more measured bands couldn't be matched with a calculated one. 1 hadn't finished, and couldn't turn the verdict. That missed our marks, which were a median of 2.5%, nine in ten within 6%, four signs in five, and differences to 50%.", "Intensities weren't checked on surfaces. In 21 measured bands of 8 small gases, r²SCAN+rVV10's are a median 18% off, and lie between 0.7 and 1.6 times the measured ones, which are themselves unsure by 10 to 20%.", "The former's intensities of over 10 km/mol changed by a median of under 1% (at most 87%).", "The former's intensities of over 10 km/mol changed by a median 3% (at most 25%).", "Wavenumbers are unscaled, and are for this one structure at rest, with its periodic images moving in phase. Overtones, Fermi resonances, line widths, temperature, other conformers and sites, and coupling to groups that are held are all left out."], "before_the_step": {"moving_atoms": "HfSi₇H₉O₁₀", "modes_given": "30 of 81", "bands": [{"assignment": "O–H stretch of OH on Hf", "at": "O117", "modes": 1, "harmonic_per_cm": {"r²SCAN+rVV10": 3928, "rev-vdW-DF2": 3804, "PBEsol": 3828}, "with_anharmonicity_per_cm": 3743, "harmonic_with_D_per_cm": 2864, "bond_Å": {"r²SCAN+rVV10": 0.954, "rev-vdW-DF2": 0.964, "PBEsol": 0.964}, "force_constant_eV_per_Å2": 53.3}, {"assignment": "O–H stretch of OH on Hf", "at": "O114", "modes": 1, "harmonic_per_cm": {"r²SCAN+rVV10": 3852, "rev-vdW-DF2": 3728, "PBEsol": 3752}, "with_anharmonicity_per_cm": 3667, "harmonic_with_D_per_cm": 2806, "normal_intensity_km_per_mol": {"r²SCAN+rVV10": 0.3, "rev-vdW-DF2": 0.6, "PBEsol": 0.8}, "bond_Å": {"r²SCAN+rVV10": 0.959, "rev-vdW-DF2": 0.969, "PBEsol": 0.969}, "force_constant_eV_per_Å2": 51.2}, {"assignment": "O–H stretch of OH on Hf", "at": "O111", "modes": 1, "harmonic_per_cm": {"r²SCAN+rVV10": 3807, "rev-vdW-DF2": 3683, "PBEsol": 3709}, "with_anharmonicity_per_cm": 3623, "harmonic_with_D_per_cm": 2771, "bond_Å": {"r²SCAN+rVV10": 0.962, "rev-vdW-DF2": 0.973, "PBEsol": 0.973}, "force_constant_eV_per_Å2": 49.6}, {"assignment": "O–H stretch of OH on Si", "at": "O106", "modes": 1, "harmonic_per_cm": {"r²SCAN+rVV10": 3795, "rev-vdW-DF2": 3654, "PBEsol": 3670}, "with_anharmonicity_per_cm": 3608, "harmonic_with_D_per_cm": 2763, "bond_Å": {"r²SCAN+rVV10": 0.963, "rev-vdW-DF2": 0.974, "PBEsol": 0.975}, "force_constant_eV_per_Å2": 49.3}, {"assignment": "O–H stretch of weakly hydrogen-bonded OH on Si", "at": "O107", "modes": 1, "harmonic_per_cm": {"r²SCAN+rVV10": 3777, "rev-vdW-DF2": 3637, "PBEsol": 3617}, "with_anharmonicity_per_cm": 3586, "harmonic_with_D_per_cm": 2751, "bond_Å": {"r²SCAN+rVV10": 0.964, "rev-vdW-DF2": 0.975, "PBEsol": 0.978}, "force_constant_eV_per_Å2": 49.1, "hydrogen_bond": "2.57 Å from H to O"}, {"assignment": "O–H stretch of OH on Hf and Si", "at": "O104", "modes": 1, "harmonic_per_cm": {"r²SCAN+rVV10": 3693, "rev-vdW-DF2": 3574, "PBEsol": 3541}, "with_anharmonicity_per_cm": 3501, "harmonic_with_D_per_cm": 2688, "bond_Å": {"r²SCAN+rVV10": 0.969, "rev-vdW-DF2": 0.979, "PBEsol": 0.982}, "force_constant_eV_per_Å2": 46.2}, {"assignment": "O–H stretch of weakly hydrogen-bonded OH on Si", "at": "O100", "modes": 1, "harmonic_per_cm": {"r²SCAN+rVV10": 3683, "rev-vdW-DF2": 3530, "PBEsol": 3479}, "with_anharmonicity_per_cm": 3484, "harmonic_with_D_per_cm": 2683, "bond_Å": {"r²SCAN+rVV10": 0.969, "rev-vdW-DF2": 0.981, "PBEsol": 0.985}, "force_constant_eV_per_Å2": 46.8, "hydrogen_bond": "2.29 Å from H to O"}, {"assignment": "O–H stretch of hydrogen-bonded OH on Si", "at": "O97 O105", "modes": 2, "harmonic_per_cm": {"r²SCAN+rVV10": 3338, "rev-vdW-DF2": 3206, "PBEsol": 3069}, "range_per_cm": [3330, 3359], "by_field_per_cm": {"normal": 3355, "in_plane": 3336}, "with_anharmonicity_per_cm": 3072, "harmonic_with_D_per_cm": 2438, "bond_Å": {"r²SCAN+rVV10": 0.983, "rev-vdW-DF2": 0.995, "PBEsol": 1.004}, "force_constant_eV_per_Å2": 39.5, "hydrogen_bond": "1.77 Å from H to O"}, {"assignment": "bend of OH on Si", "at": "O105", "modes": 1, "harmonic_per_cm": {"r²SCAN+rVV10": 1088, "rev-vdW-DF2": 1074, "PBEsol": 1108}, "harmonic_with_D_per_cm": 809}, {"assignment": "Si–O stretch of O on Hf and Si", "at": "O98", "share_percent": 48, "mixed_with": "Hf–O stretch of O on Hf and Si (17%)", "modes": 1, "harmonic_per_cm": {"r²SCAN+rVV10": 1053, "rev-vdW-DF2": 1021, "PBEsol": 1037}, "harmonic_with_D_per_cm": 1047, "bond_Å": {"r²SCAN+rVV10": 1.608, "rev-vdW-DF2": 1.621, "PBEsol": 1.619}, "force_constant_eV_per_Å2": 26.6}, {"assignment": "bend of OH on Hf and Si", "at": "O104", "share_percent": 34, "mixed_with": "Si–O stretch of OH on Si (23%); bend of OH on Si (17%)", "modes": 2, "harmonic_per_cm": {"r²SCAN+rVV10": 1003, "rev-vdW-DF2": 980, "PBEsol": 972}, "range_per_cm": [997, 1016], "by_field_per_cm": {"normal": 998, "in_plane": 1004}, "normal_intensity_km_per_mol": {"r²SCAN+rVV10": 25, "rev-vdW-DF2": 23, "PBEsol": 270}}, {"assignment": "bend of OH on Si", "at": "O100", "share_percent": 67, "mixed_with": "Si–O stretch of OH on Si (17%); motion of the slab's own bonds (15%)", "modes": 1, "harmonic_per_cm": {"r²SCAN+rVV10": 987, "rev-vdW-DF2": 977, "PBEsol": 991}, "normal_intensity_km_per_mol": {"r²SCAN+rVV10": 6.5, "rev-vdW-DF2": 3.3, "PBEsol": 5.5}}, {"assignment": "Si–O stretch of OH on Si", "at": "O97 O100 O105 O106 O107", "share_percent": 65, "mixed_with": "motion of the slab's own bonds (17%); bend of OH on Si (14%)", "modes": 5, "harmonic_per_cm": {"r²SCAN+rVV10": 943, "rev-vdW-DF2": 916, "PBEsol": 932}, "range_per_cm": [913, 979], "by_field_per_cm": {"normal": 939, "in_plane": 945}, "harmonic_with_D_per_cm": 920, "bond_Å": {"r²SCAN+rVV10": 1.62, "rev-vdW-DF2": 1.634, "PBEsol": 1.629}, "force_constant_eV_per_Å2": 27.8}, {"assignment": "bend of OH on Si", "at": "O106 O107", "share_percent": 48, "mixed_with": "Si–O stretch of OH on Si (34%); motion of the slab's own bonds (16%)", "modes": 2, "harmonic_per_cm": {"r²SCAN+rVV10": 891, "rev-vdW-DF2": 871, "PBEsol": 879}, "range_per_cm": [888, 894]}, {"assignment": "Si–O stretch of OH on Hf and Si", "at": "O104", "share_percent": 47, "mixed_with": "torsion of OH on Si (17%)", "modes": 2, "harmonic_per_cm": {"r²SCAN+rVV10": 843, "rev-vdW-DF2": 821, "PBEsol": 842}, "range_per_cm": [840, 857], "by_field_per_cm": {"normal": 855, "in_plane": 842}, "normal_intensity_km_per_mol": {"r²SCAN+rVV10": 23, "rev-vdW-DF2": 20, "PBEsol": 22}, "in_plane_intensity_km_per_mol": {"PBEsol": 300}, "bond_Å": {"r²SCAN+rVV10": 1.668, "rev-vdW-DF2": 1.682, "PBEsol": 1.679}, "force_constant_eV_per_Å2": 19.9}, {"assignment": "torsion of OH on Si", "at": "O105", "share_percent": 76, "modes": 1, "harmonic_per_cm": {"r²SCAN+rVV10": 814, "rev-vdW-DF2": 799, "PBEsol": 870}, "normal_intensity_km_per_mol": {"r²SCAN+rVV10": 18, "rev-vdW-DF2": 19, "PBEsol": 9.7}, "in_plane_intensity_km_per_mol": {"PBEsol": 87}}, {"assignment": "Hf–O stretch of OH on Hf", "at": "O117", "share_percent": 73, "mixed_with": "motion of the slab's own bonds (18%)", "coupling_percent": 14, "modes": 1, "harmonic_per_cm": {"r²SCAN+rVV10": 702, "rev-vdW-DF2": 684, "PBEsol": 700}, "harmonic_with_D_per_cm": 679, "bond_Å": {"r²SCAN+rVV10": 1.916, "rev-vdW-DF2": 1.925, "PBEsol": 1.915}, "force_constant_eV_per_Å2": 25.1}, {"assignment": "Hf–O stretch of OH on Hf", "at": "O114", "share_percent": 51, "mixed_with": "bend of OH on Hf (31%)", "coupling_percent": 4, "modes": 1, "harmonic_per_cm": {"r²SCAN+rVV10": 616, "rev-vdW-DF2": 609, "PBEsol": 618}, "normal_intensity_km_per_mol": {"r²SCAN+rVV10": 0.7, "rev-vdW-DF2": 0.7, "PBEsol": 1.0}, "bond_Å": {"r²SCAN+rVV10": 1.987, "rev-vdW-DF2": 1.998, "PBEsol": 1.993}, "force_constant_eV_per_Å2": 17.2}, {"assignment": "Hf–O stretch of OH on Hf", "at": "O111 O114", "share_percent": 61, "mixed_with": "bend of OH on Hf (17%)", "modes": 2, "harmonic_per_cm": {"r²SCAN+rVV10": 546, "rev-vdW-DF2": 531, "PBEsol": 532}, "range_per_cm": [536, 551], "by_field_per_cm": {"normal": 538, "in_plane": 546}, "bond_Å": {"r²SCAN+rVV10": 2.016, "rev-vdW-DF2": 2.028, "PBEsol": 2.028}, "force_constant_eV_per_Å2": 15.1}, {"assignment": "bend of OH on Hf and Si", "at": "O104", "share_percent": 62, "coupling_percent": 8, "modes": 1, "harmonic_per_cm": {"r²SCAN+rVV10": 521, "rev-vdW-DF2": 498, "PBEsol": 545}}, {"assignment": "torsion of OH on Hf", "at": "O111", "share_percent": 76, "coupling_percent": 14, "modes": 1, "harmonic_per_cm": {"r²SCAN+rVV10": 429, "rev-vdW-DF2": 419, "PBEsol": 419}, "harmonic_with_D_per_cm": 327}], "strongest_left_out_for_their_coupling": ["torsion of OH on Si", "torsion of OH on Hf", "skeletal bend at Hf on five O", "Hf–O stretch of O on Hf and Si", "Hf–O stretch of OH on Hf and Si"]}, "after_the_step": {"moving_atoms": "HfTiSi₇H₈O₁₀Cl₃", "modes_given": "29 of 90", "bands": [{"assignment": "O–H stretch of OH on Hf", "at": "O114", "modes": 1, "harmonic_per_cm": {"r²SCAN+rVV10": 3860, "rev-vdW-DF2": 3735, "PBEsol": 3754}, "with_anharmonicity_per_cm": 3675, "harmonic_with_D_per_cm": 2812, "bond_Å": {"r²SCAN+rVV10": 0.958, "rev-vdW-DF2": 0.969, "PBEsol": 0.969}, "force_constant_eV_per_Å2": 51.3}, {"assignment": "O–H stretch of OH on Si", "at": "O106", "modes": 1, "harmonic_per_cm": {"r²SCAN+rVV10": 3817, "rev-vdW-DF2": 3671, "PBEsol": 3649}, "with_anharmonicity_per_cm": 3630, "harmonic_with_D_per_cm": 2780, "bond_Å": {"r²SCAN+rVV10": 0.962, "rev-vdW-DF2": 0.973, "PBEsol": 0.975}, "force_constant_eV_per_Å2": 50.0}, {"assignment": "O–H stretch of OH on Hf and Ti", "at": "O117", "modes": 1, "harmonic_per_cm": {"r²SCAN+rVV10": 3799, "rev-vdW-DF2": 3666, "PBEsol": 3671}, "with_anharmonicity_per_cm": 3611, "harmonic_with_D_per_cm": 2766, "bond_Å": {"r²SCAN+rVV10": 0.963, "rev-vdW-DF2": 0.973, "PBEsol": 0.974}, "force_constant_eV_per_Å2": 49.5}, {"assignment": "O–H stretch of weakly hydrogen-bonded OH on Si", "at": "O100", "modes": 1, "harmonic_per_cm": {"r²SCAN+rVV10": 3779, "rev-vdW-DF2": 3631, "PBEsol": 3626}, "with_anharmonicity_per_cm": 3589, "harmonic_with_D_per_cm": 2753, "bond_Å": {"r²SCAN+rVV10": 0.964, "rev-vdW-DF2": 0.976, "PBEsol": 0.977}, "force_constant_eV_per_Å2": 49.1, "hydrogen_bond": "2.58 Å from H to O"}, {"assignment": "O–H stretch of weakly hydrogen-bonded OH on Si", "at": "O107", "modes": 1, "harmonic_per_cm": {"r²SCAN+rVV10": 3723, "rev-vdW-DF2": 3577, "PBEsol": 3571}, "with_anharmonicity_per_cm": 3525, "harmonic_with_D_per_cm": 2711, "bond_Å": {"r²SCAN+rVV10": 0.966, "rev-vdW-DF2": 0.978, "PBEsol": 0.98}, "force_constant_eV_per_Å2": 47.3, "hydrogen_bond": "2.51 Å from H to Cl"}, {"assignment": "O–H stretch of weakly hydrogen-bonded OH on Si", "at": "O97", "modes": 1, "harmonic_per_cm": {"r²SCAN+rVV10": 3614, "rev-vdW-DF2": 3466, "PBEsol": 3365}, "with_anharmonicity_per_cm": 3401, "harmonic_with_D_per_cm": 2632, "bond_Å": {"r²SCAN+rVV10": 0.972, "rev-vdW-DF2": 0.984, "PBEsol": 0.99}, "force_constant_eV_per_Å2": 44.6, "hydrogen_bond": "2.35 Å from H to Cl"}, {"assignment": "O–H stretch of weakly hydrogen-bonded OH on Hf and Si", "at": "O104", "modes": 1, "harmonic_per_cm": {"r²SCAN+rVV10": 3536, "rev-vdW-DF2": 3399, "PBEsol": 3401}, "with_anharmonicity_per_cm": 3331, "harmonic_with_D_per_cm": 2576, "normal_intensity_km_per_mol": {"r²SCAN+rVV10": 0.1, "rev-vdW-DF2": 2.6, "PBEsol": 35}, "bond_Å": {"r²SCAN+rVV10": 0.979, "rev-vdW-DF2": 0.99, "PBEsol": 0.992}, "force_constant_eV_per_Å2": 42.8, "hydrogen_bond": "2.28 Å from H to O"}, {"assignment": "O–H stretch of hydrogen-bonded OH on Si", "at": "O105", "modes": 1, "harmonic_per_cm": {"r²SCAN+rVV10": 3528, "rev-vdW-DF2": 3385, "PBEsol": 3296}, "with_anharmonicity_per_cm": 3294, "harmonic_with_D_per_cm": 2573, "bond_Å": {"r²SCAN+rVV10": 0.974, "rev-vdW-DF2": 0.986, "PBEsol": 0.992}, "force_constant_eV_per_Å2": 43.3, "hydrogen_bond": "1.86 Å from H to O"}, {"assignment": "bend of OH on Hf and Si", "at": "O104", "modes": 1, "harmonic_per_cm": {"r²SCAN+rVV10": 1122, "rev-vdW-DF2": 1103, "PBEsol": 1075}, "harmonic_with_D_per_cm": 875}, {"assignment": "Si–O stretch of O on Hf and Si", "at": "O98", "share_percent": 66, "mixed_with": "Hf–O stretch of O on Hf and Si (22%)", "modes": 1, "harmonic_per_cm": {"r²SCAN+rVV10": 1026, "rev-vdW-DF2": 995, "PBEsol": 1011}, "harmonic_with_D_per_cm": 1029, "bond_Å": {"r²SCAN+rVV10": 1.621, "rev-vdW-DF2": 1.633, "PBEsol": 1.628}, "force_constant_eV_per_Å2": 24.1}, {"assignment": "bend of OH on Si", "at": "O97", "share_percent": 42, "mixed_with": "Si–O stretch of OH on Si (37%); motion of the slab's own bonds (20%)", "modes": 1, "harmonic_per_cm": {"r²SCAN+rVV10": 959, "rev-vdW-DF2": 944, "PBEsol": 959}}, {"assignment": "Si–O stretch of OH on Si", "at": "O97 O100 O105 O106 O107", "share_percent": 60, "mixed_with": "bend of OH on Si (19%); motion of the slab's own bonds (19%)", "modes": 6, "harmonic_per_cm": {"r²SCAN+rVV10": 945, "rev-vdW-DF2": 922, "PBEsol": 935}, "range_per_cm": [917, 1005], "by_field_per_cm": {"normal": 953, "in_plane": 942}, "harmonic_with_D_per_cm": 921, "bond_Å": {"r²SCAN+rVV10": 1.617, "rev-vdW-DF2": 1.631, "PBEsol": 1.625}, "force_constant_eV_per_Å2": 28.4}, {"assignment": "bend of OH on Si", "at": "O100 O106 O107", "share_percent": 64, "mixed_with": "Si–O stretch of OH on Si (20%)", "modes": 3, "harmonic_per_cm": {"r²SCAN+rVV10": 888, "rev-vdW-DF2": 870, "PBEsol": 874}, "range_per_cm": [862, 905], "by_field_per_cm": {"normal": 877, "in_plane": 892}}, {"assignment": "Si–O stretch of OH on Hf and Si", "at": "O104", "share_percent": 78, "coupling_percent": 5, "modes": 1, "harmonic_per_cm": {"r²SCAN+rVV10": 819, "rev-vdW-DF2": 788, "PBEsol": 805}, "harmonic_with_D_per_cm": 792, "normal_intensity_km_per_mol": {"r²SCAN+rVV10": 0.5, "rev-vdW-DF2": 0.2, "PBEsol": 0.7}, "bond_Å": {"r²SCAN+rVV10": 1.688, "rev-vdW-DF2": 1.702, "PBEsol": 1.695}, "force_constant_eV_per_Å2": 17.0}, {"assignment": "bend of OH on Hf and Ti", "at": "O117", "share_percent": 63, "modes": 1, "harmonic_per_cm": {"r²SCAN+rVV10": 769, "rev-vdW-DF2": 744, "PBEsol": 738}}, {"assignment": "Hf–O stretch of OH on Hf", "at": "O114", "share_percent": 33, "mixed_with": "Hf–O stretch of O on Hf and Ti (26%); Hf–O stretch of OH on Hf and Ti (16%)", "coupling_percent": 5, "modes": 1, "harmonic_per_cm": {"r²SCAN+rVV10": 634, "rev-vdW-DF2": 617, "PBEsol": 627}, "harmonic_with_D_per_cm": 621, "normal_intensity_km_per_mol": {"r²SCAN+rVV10": 0.4, "rev-vdW-DF2": 0.5, "PBEsol": 0.5}, "bond_Å": {"r²SCAN+rVV10": 1.957, "rev-vdW-DF2": 1.969, "PBEsol": 1.959}, "force_constant_eV_per_Å2": 20.3}, {"assignment": "Hf–O stretch of OH on Hf and Ti", "at": "O117", "share_percent": 32, "mixed_with": "Hf–O stretch of O on Hf and Ti (30%); skeletal bend at Ti on three Cl and two O (18%)", "modes": 1, "harmonic_per_cm": {"r²SCAN+rVV10": 553, "rev-vdW-DF2": 537, "PBEsol": 540}, "bond_Å": {"r²SCAN+rVV10": 2.038, "rev-vdW-DF2": 2.048, "PBEsol": 2.042}, "force_constant_eV_per_Å2": 12.7}, {"assignment": "torsion of OH on Si", "at": "O97", "share_percent": 68, "coupling_percent": 4, "modes": 1, "harmonic_per_cm": {"r²SCAN+rVV10": 517, "rev-vdW-DF2": 513}}, {"assignment": "antisymmetric Ti–Cl stretch of Cl on Ti", "at": "Cl123", "share_percent": 39, "mixed_with": "bend of OH on Hf and Ti (31%); Hf–O stretch of OH on Hf and Ti (16%)", "modes": 1, "harmonic_per_cm": {"r²SCAN+rVV10": 498, "rev-vdW-DF2": 480, "PBEsol": 490}, "bond_Å": {"r²SCAN+rVV10": 2.217, "rev-vdW-DF2": 2.221, "PBEsol": 2.208}, "force_constant_eV_per_Å2": 13.0}, {"assignment": "bend of OH on Hf", "at": "O114", "share_percent": 65, "mixed_with": "torsion of OH on Si (19%)", "modes": 1, "harmonic_per_cm": {"r²SCAN+rVV10": 465, "rev-vdW-DF2": 469, "PBEsol": 486}, "harmonic_with_D_per_cm": 357}, {"assignment": "antisymmetric Ti–Cl stretch of Cl on Ti", "at": "Cl123", "share_percent": 46, "mixed_with": "bend of OH on Hf and Ti (25%); skeletal bend at Ti on three Cl and two O (16%)", "modes": 1, "harmonic_per_cm": {"r²SCAN+rVV10": 463, "rev-vdW-DF2": 439, "PBEsol": 445}, "normal_intensity_km_per_mol": {"r²SCAN+rVV10": 0.1, "rev-vdW-DF2": 7.8, "PBEsol": 6.2}, "bond_Å": {"r²SCAN+rVV10": 2.202, "rev-vdW-DF2": 2.205, "PBEsol": 2.191}, "force_constant_eV_per_Å2": 14.0}, {"assignment": "torsion of OH on Hf", "at": "O114", "share_percent": 68, "coupling_percent": 19, "modes": 1, "harmonic_per_cm": {"r²SCAN+rVV10": 333, "rev-vdW-DF2": 322, "PBEsol": 327}}], "strongest_left_out_for_their_coupling": ["Ti–O stretch of O on Hf and Ti", "torsion of OH on Si", "bend of OH on Hf and Si", "antisymmetric Ti–Cl stretch of Cl on Ti", "Hf–O stretch of OH on Hf", "Hf–O stretch of O on Hf and Si"]}, "difference_spectrum": {"about": "r²SCAN+rVV10's harmonic spectrum of the moving groups alone, after the step less before, for a field along the normal, with Gaussian lines 20 cm⁻¹ wide at half height. These are its largest peaks above 1150 cm⁻¹ that come from the bands given, each as the km/mol of one line of the same height. A band that only shifts makes a loss beside a gain, though one of the two can be too low or too weak to be listed. Gases aren't included. Nor are any groups that were held, whose intensities can change by as much or more, as an adsorbate screens or turns them.", "peaks": [{"per_cm": 3928, "mostly": "O–H stretch of OH on Hf"}, {"per_cm": 3860, "mostly": "O–H stretch of OH on Hf"}, {"per_cm": 3827, "mostly": "O–H stretch of OH on Si"}, {"per_cm": 3806, "mostly": "O–H stretch of OH on Hf"}, {"per_cm": 3778, "mostly": "O–H stretch of weakly hydrogen-bonded OH on Si"}, {"per_cm": 3723, "mostly": "O–H stretch of weakly hydrogen-bonded OH on Si"}, {"per_cm": 3687, "mostly": "O–H stretch of weakly hydrogen-bonded OH on Si"}, {"per_cm": 3614, "mostly": "O–H stretch of weakly hydrogen-bonded OH on Si"}, {"per_cm": 3528, "mostly": "O–H stretch of hydrogen-bonded OH on Si"}, {"per_cm": 3359, "mostly": "O–H stretch of hydrogen-bonded OH on Si"}, {"per_cm": 3331, "mostly": "O–H stretch of hydrogen-bonded OH on Si"}], "held_groups": "By PBEsol's forces in fields of ±0.1 V/Å, and with each bond as a local mode, the held bonds' stretches' summed normal intensity goes from 9 to 16 km/mol for 1 O–H."}, "run_times": ["r²SCAN+rVV10 relaxation in VASP, after a rough warm-up in PBEsol, 2 runs (118 to 121 atoms): 1,337 to 2,145 s each on 32 vCPUs (AMD EPYC, Intel Xeon).", "r²SCAN+rVV10 force constants and dipole derivatives by finite differences in VASP, after a rough warm-up in PBEsol, 26 runs (118 to 121 atoms): 1,219 to 8,330 s each on 32 vCPUs (AMD EPYC, Intel Xeon).", "rev-vdW-DF2 relaxation in VASP, after a rough warm-up in PBEsol, 2 runs (118 to 121 atoms): 2,139 to 3,964 s each on 16 vCPUs (AMD EPYC).", "rev-vdW-DF2 force constants and dipole derivatives by finite differences in VASP, after a rough warm-up in PBEsol, 22 runs (118 to 121 atoms): 979 to 15,464 s each on 16 vCPUs (AMD EPYC, Intel Xeon).", "PBEsol relaxation in VASP, after a rough warm-up in PBEsol, 2 runs (118 to 121 atoms): 1,221 to 2,844 s each on 16 vCPUs (AMD EPYC).", "PBEsol force constants and dipole derivatives by finite differences in VASP, after a rough warm-up in PBEsol, 22 runs (118 to 121 atoms): 648 to 10,218 s each on 16 vCPUs (AMD EPYC, Intel Xeon).", "PBEsol Born charges by perturbation theory in VASP, after a rough warm-up in PBEsol, 2 runs (118 to 121 atoms): 6,245 to 12,331 s each on 16 vCPUs (AMD EPYC).", "PBEsol forces in two fields along the normal in VASP, after a rough warm-up in PBEsol, 2 runs (118 to 121 atoms): 435 to 444 s each on 16 vCPUs (AMD EPYC, Intel Xeon)."]}